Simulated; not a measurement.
{"formula": "C9H6FeO8", "space_group": "P-1", "property": "relaxed structure and formation energy", "method": {"name": "r²SCAN+rVV10", "program": "dft", "known_error": "On molecular and organic crystals with hydrogen in our tests, none with a Hubbard U, it put 14 formation energies 0.1 eV per atom below their measured enthalpies, and made volumes 5% too small, on average. Its competing phases and elements may have used any of our builds. Put on one zero, their energies agreed within 0.13 meV per atom in nine of ten, but about one magnetic run in fifty ended in another state."}, "notes": ["The hull is built from a list of measured and predicted phases of these elements, in the same method. Most of those were relaxed by a learned potential and then loosely by DFT, which in a few left the potential's cell as it was.", "In our tests the cohesive energies of 22 transition metals missed by 0.4 eV per atom on average, and a compound carries its elements' errors in proportion.", "The formation energy leaves out zero-point energy, which matters with so much hydrogen.", "The cohesive energy is relative to free atoms, and not to free molecules.", "An organic compound can lie far above the hull and still keep, since its bonds change only over high barriers.", "The groups are judged by their atoms' distances, and leave out bonds to metals.", "A label such as H1 counts that element's sites, in the structure's order.", "Our list of phases has no other structure of this formula, so none was compared.", "In a crystal of molecules, the gap in r²SCAN+rVV10 was typically 35 to 45% narrower than by G₀W₀ in our tests."], "structure": {"cell": {"a": 6.255, "b": 8.768, "c": 10.571, "alpha": 86.94, "beta": 89.04, "gamma": 68.75}, "sites": [["Fe", "2i", 0.159, 0.2203, 0.321], ["H", "2i", 0.0518, 0.8096, 0.0674], ["H", "2i", 0.1286, 0.1616, 0.7961], ["H", "2i", 0.2064, 0.0139, 0.9265], ["H", "2i", 0.401, 0.5658, 0.1118], ["H", "2i", 0.4478, 0.5921, 0.2765], ["H", "2i", 0.4895, 0.2852, 0.8438], ["C", "2i", -0.002, 0.7896, 0.5363], ["C", "2i", 0.0459, 0.8825, 0.7553], ["C", "2i", 0.0641, 0.1008, 0.8719], ["C", "2i", 0.0898, 0.5544, 0.7143], ["C", "2i", 0.2488, 0.5262, 0.8322], ["C", "2i", 0.2597, 0.2362, 0.161], ["C", "2i", 0.3244, 0.3249, 0.3921], ["C", "2i", 0.3807, 0.0223, 0.3498], ["C", "2i", 0.4891, 0.4083, 0.8201], ["O", "2i", 0.072, 0.9831, 0.1817], ["O", "2i", 0.0979, 0.8025, 0.4479], ["O", "2i", 0.11, 0.4344, 0.6579], ["O", "2i", 0.1629, 0.5862, 0.9296], ["O", "2i", 0.2531, 0.834, 0.7462], ["O", "2i", 0.3427, 0.2315, 0.0639], ["O", "2i", 0.4249, 0.3914, 0.4391], ["O", "2i", 0.4749, 0.1005, 0.63]], "relaxed_in": "r²SCAN+rVV10", "before_relaxation": {"source": "a measured one from the Crystallography Open Database", "space_group": "P-1", "cell": {"a": 6.329, "b": 8.776, "c": 10.946, "alpha": 87.08, "beta": 89.52, "gamma": 68.99}, "sites": [["Fe", "2i", 0.1502, 0.2222, 0.3217], ["H", "2i", 0.03, 0.819, 0.084], ["H", "2i", 0.124, 0.149, 0.797], ["H", "2i", 0.192, 0.023, 0.918], ["H", "2i", 0.434, 0.579, 0.104], ["H", "2i", 0.465, 0.598, 0.251], ["H", "2i", 0.469, 0.298, 0.843], ["C", "2i", 0.0039, 0.7805, 0.5368], ["C", "2i", 0.05, 0.8847, 0.7476], ["C", "2i", 0.07, 0.0985, 0.8664], ["C", "2i", 0.0948, 0.5576, 0.7167], ["C", "2i", 0.2451, 0.5304, 0.8343], ["C", "2i", 0.2584, 0.2315, 0.1667], ["C", "2i", 0.3174, 0.3339, 0.3879], ["C", "2i", 0.3719, 0.0199, 0.3558], ["C", "2i", 0.4787, 0.4044, 0.8297], ["O", "2i", 0.0646, 0.9875, 0.1843], ["O", "2i", 0.1019, 0.7853, 0.4512], ["O", "2i", 0.1264, 0.4388, 0.6586], ["O", "2i", 0.1637, 0.5994, 0.9244], ["O", "2i", 0.2508, 0.8466, 0.7318], ["O", "2i", 0.3381, 0.229, 0.0742], ["O", "2i", 0.4127, 0.4045, 0.4289], ["O", "2i", 0.4914, 0.1024, 0.6229]]}}, "values": {"formation_energy_eV_per_atom": -0.55, "energy_above_hull_meV_per_atom": 334, "cohesive_energy_eV_per_atom": 5.18, "band_gap_eV": 2.52, "gap_is_direct": false, "least_direct_gap_eV": 2.54, "density_g_per_cm3": 1.83, "volume_Å3_per_atom": 11.24, "magnetic_order": "none", "covalent_groups_of_non_metals_per_formula_unit": {"C2H3O2": 1, "C3H3O2": 1, "CO": 4}, "dimensions_of_bonding": 0, "is_polar": false, "nearest_neighbours_Å": {"H–C": 1.09, "C–O": 1.14, "Fe–C": 1.8}, "neighbours": {"Fe": "6 C at 1.80 to 2.04 Å [FeC₆ octahedron, uneven bonds, angles 84 to 96°]", "H1, H2, H3, H4, H5 and H6": "1 C at 1.09 Å", "C1, C6, C7 and C8": "1 O at 1.14 Å and 1 Fe at 1.80 to 1.81 Å (O–C–Fe 173 to 178°)", "C2": "2 O at 1.21 and 1.35 Å (122° apart) and 1 Fe at 2.01 Å", "C3": "3 H at 1.09 Å and 1 O at 1.45 Å", "C4": "1 O at 1.20 Å, 1 C at 1.56 Å (O–C–C 116°) and 1 Fe at 2.04 Å", "C5": "1 O at 1.21 Å and 2 C at 1.49 and 1.56 Å", "C9": "3 H at 1.09 Å and 1 C at 1.49 Å", "O1": "2 C at 1.35 and 1.45 Å (116° apart)", "O2, O3, O4, O5, O6, O7 and O8": "1 C at 1.14 to 1.21 Å"}, "lowest_mixture_of_other_formulas": [{"formula": "H2O", "space_group": "R-3", "share_of_atoms": 0.375, "formation_energy_eV_per_atom": -1.067, "structure_is_from": "the Materials Project"}, {"formula": "C", "share_of_atoms": 0.302}, {"formula": "CO2", "space_group": "Pa-3", "share_of_atoms": 0.219, "formation_energy_eV_per_atom": -1.384, "structure_is_from": "the Materials Project"}, {"formula": "Fe2O3", "space_group": "R-3c", "share_of_atoms": 0.104, "formation_energy_eV_per_atom": -1.735, "structure_is_from": "the Materials Project"}], "energy_above_that_mixture_meV_per_atom": 334}, "measured": ["Measured at 100 K: a = 6.329 Å, b = 8.776 Å, c = 10.946 Å, α = 87.08°, β = 89.52° and γ = 68.99° (Organometallics, 2005; COD 4060321). The relaxed volume is 4.8% smaller. In the measured cell, the relaxed fractional coordinates put every atom but H within 0.19 Å of its measured place, and every H within 0.31 Å. A measured place of H is often rough, above all where it was found with X-rays, which hardly see H and put it too near the atom that it is bonded to.", "Measured: volume 11.81 Å³/atom (100 K, diffraction)."], "notes_on_the_results": {"notes": ["DFT reaches this structure both by itself and after a learned potential has taken the relaxation's first steps. No distortion of lower symmetry was looked for, except any that an order of spins or orbitals brings, so the crystal may be unstable against one.", "The strongest bonds, judged by their lengths, form separate FeH₆C₉O₈ groups, and the shortest contact between those is H–O at 2.39 Å. Between atoms other than H it is O–O at 2.79 Å.", "The formation energy is relative to ferromagnetic bcc Fe, H₂ molecules, graphite and O₂ molecules.", "No moments survive from a start with parallel spins.", "The band gap is indirect, from Γ to the zone-boundary point k = (0.5, 0.5, 0). The least direct gap lies at a point near k = (0.31, 0.35, −0.25). Here k is in the reciprocal axes of the conventional cell."]}, "run_times": {"relaxation_and_ground_state": ["The learned potential PET-OMat, first guess at the structure, which DFT may not use (48 atoms): 30 s on 4 vCPUs (AMD EPYC).", "r²SCAN+rVV10 single point, 2 runs (48 atoms, spin-polarised): 16 s (18 k-points) and 17 s (24 k-points) on 16 vCPUs (AMD EPYC).", "r²SCAN+rVV10 relaxation, 4 runs (48 atoms): from 11 s (24 k-points, 2 steps) to 39 s (18 k-points, 19 steps) on 16 vCPUs, summing to 1.8 min.", "r²SCAN+rVV10 single point with band energies, 2 runs (48 atoms, 24 k-points): 18 s (bands at 39 k-points) and 23 s (bands at 53 k-points) on 16 vCPUs (AMD EPYC).", "Together these used 50 vCPU-minutes."]}}